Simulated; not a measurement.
{"formula": "La6Bi2Te3S", "space_group": "C2/m", "property": "Bader charges", "method": {"name": "r²SCAN+rVV10, with Bader's analysis of the density", "program": "our DFT code", "known_error": "In our tests on over 100 crystals, our DFT code's and VASP's mean charges of an element differed by 0.01 e in the median, and by about 0.3 e at most, in perchlorates, where our DFT code's match a calculation with all the electrons."}, "notes": ["Sites are numbered by element in the order of the structure's list, and are given only where an element's atoms differ by 0.05 e or more.", "A Bader charge is not an oxidation state: in a salt it's usually smaller, and in an alloy it also counts how the atoms share the space.", "Our own script averages the atoms' charges, and gives any maximum of the density on a bond between two like atoms of a non-metal or metalloid to those atoms.", "Electrons between the atoms, as in an electride, count as an atom's unless the density has a maximum there.", "The values leave out spin–orbit coupling."], "structure": {"cell": {"a": 19.864, "b": 4.525, "c": 9.126, "beta": 103.62}, "sites": [["La", "4i", 0.1515, 0, 0.5756], ["La", "4i", 0.166, 0, 0.0841], ["La", "4i", 0.4976, 0, 0.7177], ["Bi", "4i", 0.3345, 0, 0.1667], ["Te", "2a", 0, 0, 0], ["Te", "4i", 0.3276, 0, 0.6619], ["S", "2c", 0, 0, 0.5]], "relaxed_in": "r²SCAN+rVV10", "starting_structure": "a calculated one from the Alexandria database"}, "values": {"mean_charges_e": {"La": 1.51, "Bi": -1.61, "Te": -1.4, "S": -1.66}, "charges_of_unlike_sites_e": {"La1": 1.5, "La2": 1.55, "La3": 1.49}, "mean_basin_volumes_Å3": {"La": 24.8, "Bi": 44.5, "Te": 43.4, "S": 30.6}}, "ground_state": {"method": "r²SCAN+rVV10", "program": "our DFT code", "energy_above_hull_meV_per_atom": 33, "magnetic_order": "none"}, "run_times": {"this_property": ["Our DFT code, r²SCAN+rVV10 single point with Bader charges (12 atoms, 240 k-points): 34 s on 16 vCPUs (AMD EPYC)."]}}